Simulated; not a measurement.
{"material": "amorphous Al₀.₆P₀.₄O₁.₁₆N₀.₅ on 4H-SiC", "family": "amorphous insulators on GaN and silicon carbide", "design": {"channel": "4H-SiC", "host": "Al", "guest": "P", "share": 0.4, "nitrogen": 0.3}, "what": "one cell of amorphous Al₀.₆P₀.₄O₁.₁₆N₀.₅", "formula": "Al27N23O51P18", "method": "Quenched from the melt with the learned potential PET-MAD, which also gave the vibrations, and relaxed with its cell in r²SCAN (our DFT code). The gap with vibrations is from one snapshot, so its difference from the gap at rest is noisy. A gap is at Γ. It passes over one filled level for every 20 anions, and up to as many empty ones that are spread over fewer than ten atoms. The optical permittivity is from r²SCAN in VASP.", "check_against_measurements": {"summary": "Barriers for holes were compared with 18 photoemission values from three groups, mostly of simple oxides on GaN. A change of insulator within one group's values was 0.63 eV off, against 1.03 eV for predicting no change, but among the metal oxides alone it was hardly better than predicting no change. Barriers for electrons failed the same check (1.6 eV off, no better than no change), and oxynitrides, the interface's own dipole and the other properties are unchecked.", "properties": {"barrier for holes": {"bar": "missed, with an error in a change of 0.63 eV, where 0.5 was allowed and predicting no change gives 1.03", "least_change_taken_as_resolved": "0.65 eV"}}, "failed": {"barrier for electrons": "an error in a change of 1.63 eV, against a bar of 0.50 and 1.60 for predicting no change"}}, "known_limit": "Against 12 measured cases on GaN and SiC, ten of this method's conduction edges were within about 0.8 eV, as often high as low. MgO's was about 3 eV too low, and that of an oxide of Al and Ti 1.5 eV too high. So a change in the barrier for electrons between insulators was no better than predicting none.", "caveats": ["By our own rule, a cell is partly crystallised if its cations' strongest Bragg peak is over half a perfect crystal's. Glassy ones have 0.15 to 0.4 of it, and some lie between.", "The hybrid's gaps of these glasses can miss those of real films by about 2 eV either way. Silica's is 9.9 eV against a measured 8.9 (Afanas'ev and Stesmans, 2000), and MgO's barriers on GaN are 2.3 eV for holes and 0.1 for electrons, against a measured 1.2 and 2.8 (Supardan and colleagues, 2019)."], "quench_ps": 14.1, "partly_crystallised": false, "density_g_cm3": 2.687, "optical_permittivity_zz": 2.749, "gap_ev": {"r2scan": 4.648, "hse06": 5.584, "dielectric_dependent_pbe0": 7.391, "dielectric_dependent_pbe0_with_vibrations": 7.154}, "cations": {"Al": {"anions_around": 4.185, "median_bond_angstrom": 1.82}, "P": {"anions_around": 4.0, "median_bond_angstrom": 1.574}}, "largest_force_left_ev_angstrom": 0.05, "structure_from_learned_potential": {"lattice_angstrom": [[11.489, 0.0, 0.0], [0.0, 11.489, 0.0], [0.0, 0.0, 11.489]], "sites_fractional": [["O", 0.0372, 0.4793, 0.1821], ["Al", 0.5684, 0.2941, 0.0307], ["P", 0.8396, 0.8776, 0.5917], ["Al", 0.899, 0.8396, 0.1702], ["P", 0.2952, 0.5202, 0.795], ["O", 0.2935, 0.5769, 0.9175], ["O", 0.4359, 0.3557, 0.0785], ["O", 0.1814, 0.165, 0.6408], ["O", 0.8364, 0.2297, 0.858], ["P", 0.7318, 0.9341, 0.3627], ["N", 0.5434, 0.208, 0.8962], ["Al", 0.4824, 0.8736, 0.1094], ["O", 0.8536, 0.4512, 0.0345], ["N", 0.5098, 0.9977, 0.5811], ["P", 0.4537, 0.9217, 0.6909], ["Al", 0.5136, 0.6464, 0.6522], ["O", 0.6489, 0.1358, 0.6959], ["Al", 0.7953, 0.9477, 0.9945], ["N", 0.0603, 0.2534, 0.9045], ["P", 0.293, 0.8744, 0.2973], ["N", 0.2847, 0.3788, 0.2504], ["N", 0.9546, 0.6262, 0.6517], ["N", 0.9761, 0.2465, 0.6837], ["O", 0.2603, 0.152, 0.8659], ["O", 0.2243, 0.3797, 0.032], ["N", 0.557, 0.2121, 0.5027], ["P", 0.5452, 0.1328, 0.6087], ["O", 0.3898, 0.8221, 0.2202], ["P", 0.7895, 0.4825, 0.3983], ["N", 0.2411, 0.9839, 0.2219], ["N", 0.8484, 0.494, 0.2726], ["O", 0.1474, 0.7119, 0.5645], ["P", 0.606, 0.0699, 0.2141], ["O", 0.0578, 0.5712, 0.9573], ["O", 0.8622, 0.9962, 0.1204], ["O", 0.1547, 0.9901, 0.0127], ["N", 0.6576, 0.4069, 0.9161], ["O", 0.4238, 0.0018, 0.0386], ["Al", 0.493, 0.9707, 0.416], ["P", 0.9027, 0.0808, 0.4694], ["O", 0.7823, 0.8081, 0.0602], ["O", 0.4279, 0.1738, 0.6902], ["P", 0.3141, 0.3287, 0.1285], ["Al", 0.1647, 0.6696, 0.4142], ["Al", 0.0178, 0.5573, 0.7987], ["O", 0.5446, 0.6347, 0.5066], ["Al", 0.6971, 0.1641, 0.8375], ["Al", 0.3638, 0.0739, 0.1683], ["P", 0.9677, 0.5812, 0.2476], ["O", 0.6909, 0.0346, 0.9238], ["O", 0.4474, 0.5281, 0.265], ["O", 0.2603, 0.5842, 0.1612], ["O", 0.6426, 0.6477, 0.2548], ["Al", 0.801, 0.6666, 0.7241], ["O", 0.5396, 0.7558, 0.0455], ["N", 0.7994, 0.973, 0.4901], ["Al", 0.1186, 0.0988, 0.9131], ["Al", 0.2926, 0.1019, 0.7216], ["O", 0.2688, 0.5636, 0.38], ["O", 0.9293, 0.9227, 0.9128], ["N", 0.0099, 0.0592, 0.5501], ["N", 0.4809, 0.0621, 0.2774], ["Al", 0.9117, 0.3863, 0.1677], ["Al", 0.8696, 0.3131, 0.5819], ["O", 0.3497, 0.9144, 0.4115], ["Al", 0.5941, 0.4976, 0.2628], ["Al", 0.9226, 0.6527, 0.489], ["N", 0.056, 0.0437, 0.7765], ["N", 0.0197, 0.6218, 0.3689], ["N", 0.3222, 0.3814, 0.8081], ["O", 0.8819, 0.4332, 0.4838], ["P", 0.9543, 0.2869, 0.8212], ["O", 0.7781, 0.6171, 0.4457], ["P", 0.1216, 0.9895, 0.144], ["O", 0.4753, 0.7938, 0.6747], ["Al", 0.9114, 0.1118, 0.2038], ["Al", 0.1928, 0.5416, 0.0297], ["N", 0.662, 0.4292, 0.3981], ["O", 0.7198, 0.6023, 0.0232], ["O", 0.0489, 0.8836, 0.1737], ["O", 0.3879, 0.5797, 0.7185], ["O", 0.0625, 0.1074, 0.1608], ["Al", 0.4564, 0.2985, 0.783], ["O", 0.8766, 0.64, 0.8568], ["Al", 0.9123, 0.6145, 0.0061], ["Al", 0.2148, 0.3017, 0.8915], ["O", 0.6602, 0.595, 0.7261], ["Al", 0.6665, 0.7177, 0.1103], ["N", 0.0545, 0.815, 0.7535], ["Al", 0.6634, 0.4432, 0.7584], ["O", 0.7414, 0.3681, 0.6441], ["O", 0.3228, 0.9541, 0.697], ["N", 0.7121, 0.0592, 0.3037], ["O", 0.1996, 0.7878, 0.327], ["Al", 0.6137, 0.3508, 0.5408], ["O", 0.87, 0.2497, 0.1766], ["O", 0.6151, 0.9575, 0.1337], ["P", 0.3141, 0.514, 0.2648], ["O", 0.1676, 0.5314, 0.7486], ["O", 0.6494, 0.4211, 0.13], ["O", 0.6099, 0.1784, 0.1322], ["N", 0.952, 0.8097, 0.5353], ["P", 0.9733, 0.9252, 0.786], ["O", 0.5053, 0.9622, 0.8067], ["N", 0.8608, 0.9452, 0.7081], ["Al", 0.632, 0.7027, 0.4059], ["O", 0.5383, 0.3887, 0.6855], ["O", 0.8402, 0.1976, 0.4877], ["Al", 0.5286, 0.0483, 0.9311], ["O", 0.9427, 0.0664, 0.3457], ["O", 0.2958, 0.1979, 0.116], ["O", 0.9383, 0.4195, 0.8063], ["P", 0.038, 0.7485, 0.6349], ["O", 0.8177, 0.8476, 0.3034], ["P", 0.7175, 0.47, 0.02], ["P", 0.0533, 0.127, 0.6585], ["N", 0.6162, 0.8625, 0.393], ["O", 0.749, 0.7792, 0.6209], ["N", 0.9359, 0.6768, 0.153]]}, "structure_after_r2scan": {"lattice_angstrom": [[11.402, 0.193, 0.193], [0.193, 11.73, 0.386], [0.193, 0.386, 11.219]], "sites_fractional": [["O", 0.0418, 0.4808, 0.1806], ["Al", 0.567, 0.2936, 0.0179], ["P", 0.8462, 0.8856, 0.5942], ["Al", 0.9013, 0.8356, 0.1676], ["P", 0.2863, 0.5169, 0.7969], ["O", 0.2802, 0.5655, 0.9211], ["O", 0.4304, 0.3488, 0.0697], ["O", 0.183, 0.1651, 0.6406], ["O", 0.8318, 0.2284, 0.8618], ["P", 0.7401, 0.9395, 0.3641], ["N", 0.5475, 0.2135, 0.8845], ["Al", 0.4893, 0.8858, 0.1057], ["O", 0.8482, 0.4579, 0.0414], ["N", 0.5043, 0.0049, 0.5799], ["P", 0.454, 0.9244, 0.6986], ["Al", 0.5063, 0.6525, 0.6551], ["O", 0.6486, 0.1244, 0.6866], ["Al", 0.7938, 0.9484, 0.9929], ["N", 0.0544, 0.2469, 0.9055], ["P", 0.3023, 0.8669, 0.3038], ["N", 0.2893, 0.3719, 0.2568], ["N", 0.953, 0.6313, 0.6482], ["N", 0.9725, 0.2414, 0.6827], ["O", 0.2561, 0.1489, 0.8775], ["O", 0.2128, 0.3732, 0.0397], ["N", 0.5519, 0.2249, 0.4995], ["P", 0.5414, 0.1354, 0.6043], ["O", 0.4091, 0.826, 0.2285], ["P", 0.7897, 0.4936, 0.4098], ["N", 0.2417, 0.9732, 0.2212], ["N", 0.8553, 0.4955, 0.2812], ["O", 0.1511, 0.7062, 0.5627], ["P", 0.6093, 0.0742, 0.2095], ["O", 0.0465, 0.5604, 0.9536], ["O", 0.8661, 0.9945, 0.1137], ["O", 0.175, 0.9542, 0.9995], ["N", 0.6547, 0.4119, 0.9276], ["O", 0.4254, 0.015, 0.039], ["Al", 0.4915, 0.9685, 0.4197], ["P", 0.9119, 0.0874, 0.4603], ["O", 0.7788, 0.8112, 0.0666], ["O", 0.4242, 0.174, 0.6929], ["P", 0.3109, 0.3246, 0.132], ["Al", 0.1678, 0.6567, 0.4165], ["Al", 0.0095, 0.5495, 0.7953], ["O", 0.5348, 0.6511, 0.5049], ["Al", 0.7007, 0.1658, 0.8219], ["Al", 0.3622, 0.0735, 0.1739], ["P", 0.9712, 0.5814, 0.2476], ["O", 0.6934, 0.0365, 0.9143], ["O", 0.4424, 0.5264, 0.2629], ["O", 0.2513, 0.576, 0.1632], ["O", 0.6366, 0.6566, 0.2548], ["Al", 0.7955, 0.6674, 0.7203], ["O", 0.5431, 0.7765, 0.0313], ["N", 0.8067, 0.9826, 0.4873], ["Al", 0.1124, 0.0893, 0.9302], ["Al", 0.2894, 0.1015, 0.7321], ["O", 0.2621, 0.5419, 0.3885], ["O", 0.933, 0.9073, 0.9177], ["N", 0.0163, 0.067, 0.5467], ["N", 0.4828, 0.0653, 0.2791], ["Al", 0.9143, 0.389, 0.174], ["Al", 0.8651, 0.306, 0.5794], ["O", 0.3498, 0.9091, 0.4182], ["Al", 0.5906, 0.5087, 0.2738], ["Al", 0.9209, 0.6718, 0.4832], ["N", 0.0585, 0.0388, 0.7828], ["N", 0.0215, 0.6239, 0.3666], ["N", 0.3132, 0.3787, 0.8087], ["O", 0.8768, 0.4408, 0.5011], ["P", 0.9506, 0.2841, 0.8206], ["O", 0.7788, 0.6276, 0.4444], ["P", 0.1334, 0.9643, 0.1299], ["O", 0.478, 0.7989, 0.6841], ["Al", 0.9192, 0.1082, 0.1861], ["Al", 0.1744, 0.5305, 0.0391], ["N", 0.6619, 0.4455, 0.4126], ["O", 0.7094, 0.606, 0.0206], ["O", 0.0527, 0.8728, 0.1798], ["O", 0.3814, 0.5813, 0.7203], ["O", 0.0691, 0.0859, 0.11], ["Al", 0.4483, 0.2986, 0.776], ["O", 0.8673, 0.6381, 0.8542], ["Al", 0.9045, 0.6143, 0.004], ["Al", 0.2065, 0.2956, 0.8989], ["O", 0.6587, 0.592, 0.7196], ["Al", 0.6616, 0.721, 0.1036], ["N", 0.06, 0.8108, 0.7496], ["Al", 0.6584, 0.4412, 0.7607], ["O", 0.7338, 0.3482, 0.6552], ["O", 0.322, 0.9569, 0.7112], ["N", 0.7196, 0.0614, 0.294], ["O", 0.2179, 0.7734, 0.3298], ["Al", 0.6077, 0.3534, 0.546], ["O", 0.8948, 0.2509, 0.1699], ["O", 0.6189, 0.9672, 0.1299], ["P", 0.3104, 0.5042, 0.2676], ["O", 0.1616, 0.5316, 0.745], ["O", 0.6476, 0.4322, 0.1483], ["O", 0.6161, 0.1841, 0.1251], ["N", 0.9588, 0.8183, 0.5318], ["P", 0.9807, 0.9199, 0.7876], ["O", 0.5089, 0.961, 0.8114], ["N", 0.8675, 0.9474, 0.7098], ["Al", 0.6309, 0.7136, 0.4031], ["O", 0.5319, 0.398, 0.6849], ["O", 0.8482, 0.2045, 0.4734], ["Al", 0.5316, 0.0555, 0.9231], ["O", 0.9577, 0.0714, 0.3342], ["O", 0.2888, 0.1975, 0.1304], ["O", 0.9323, 0.415, 0.7997], ["P", 0.0409, 0.7472, 0.6333], ["O", 0.8291, 0.8506, 0.3109], ["P", 0.7101, 0.4752, 0.0299], ["P", 0.0554, 0.1259, 0.6588], ["N", 0.6237, 0.8707, 0.3978], ["O", 0.7527, 0.7914, 0.6241], ["N", 0.9365, 0.6764, 0.147]]}, "run_times": ["r²SCAN and HSE06 on the channel's crystal in our DFT code (8 atoms): 8 s on 16 vCPUs (Intel Xeon).", "melt, quench and vibrations of the glass with PET-MAD, 6 runs (119 atoms): 1,850 to 2,402 s each on 4 vCPUs (AMD EPYC).", "r²SCAN relaxation of the glass in our DFT code, with no result: 1,349 s on 16 vCPUs (Intel Xeon).", "r²SCAN relaxation of the glass in our DFT code, 5 runs (119 atoms): 199 to 255 s each on 16 vCPUs (AMD EPYC, Intel Xeon).", "levels of the glass in our DFT code, once with HSE06 and twice with dielectric-dependent PBE0, 5 runs (119 atoms): 127 to 495 s each on 16 vCPUs (AMD EPYC, Intel Xeon).", "melt and quench of the insulator on the channel with PET-MAD, 10 runs (298 atoms): 1,329 to 3,364 s each on 16 vCPUs (AMD EPYC).", "r²SCAN relaxation of the stack in our DFT code, 10 runs (394 atoms): 224 to 762 s each on 16 vCPUs (AMD EPYC, Intel Xeon)."]}